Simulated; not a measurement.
{"formula": "NaPbB5O9", "space_group": "P2_1/c", "property": "point defect", "of": {"defect": "F on O's site", "site": ["O", "4e", 0.3334, 0.6526, 0.0731]}, "method": {"name": "HSE06 supercell at one k-point, with the atoms held where r²SCAN left them after a search in PBEsol, and corrected for its size", "program": "VASP 6.6.1, with our DFT code for the band gap and the permittivities, and pydefect 0.10.1 for the correction"}, "notes": ["The study in r²SCAN has these doubts. A charge more negative than −1 would be unusual for this defect, and isn't counted. Its last electrons may be trapped on the host's atoms beside it. Whether a charge more negative than −1 is stable isn't known, since that turns on an energy that this method can't give. The hybrid ran only on its structures, so a level beside a charge of −2 isn't settled here either.", "Only the nearest neighbours are listed, so longer bonds may be left out.", "In such a compound of Pb, HSE06's gap may be too wide as well as too narrow, and the levels' depths err with it.", "The remaining notes are on the crystal's structure and ground state.", "The gap in r²SCAN is typically 20 to 30% too narrow, by our tests.", "With spin–orbit coupling a gap in r²SCAN is usually too narrow, so it needn't be nearer the real one than the gap without."], "caution": "Some of these results are doubtful; see the notes after them.", "values": {"host_band_gap_eV": 5.95, "stable_charges": [1, 0, -1], "further_charges_may_be_stable": true, "transition_levels": [{"charges": "+1/0", "above_valence_band_eV": 4.46, "below_conduction_band_eV": 1.49}, {"charges": "0/-1", "above_valence_band_eV": 4.87, "below_conduction_band_eV": 1.07}]}, "structure": {"cell": {"a": 6.525, "b": 13.067, "c": 8.594, "beta": 104.74}, "sites": [["Na", "4e", 0.0351, 0.0886, 0.3704], ["Pb", "4e", 0.4107, 0.7112, 0.4442], ["B", "4e", 0.0449, 0.1516, 0.8535], ["B", "4e", 0.0806, 0.2455, 0.1178], ["B", "4e", 0.2934, 0.5516, 0.7538], ["B", "4e", 0.3349, 0.1129, 0.7257], ["B", "4e", 0.4105, 0.562, 0.1314], ["O", "4e", 0.0044, 0.6733, 0.4933], ["O", "4e", 0.0107, 0.7436, 0.7556], ["O", "4e", 0.0828, 0.5636, 0.7211], ["O", "4e", 0.2463, 0.1934, 0.6024], ["O", "4e", 0.267, 0.1287, 0.8706], ["O", "4e", 0.2722, 0.0139, 0.6492], ["O", "4e", 0.3334, 0.6526, 0.0731], ["O", "4e", 0.3715, 0.0426, 0.3181], ["O", "4e", 0.4309, 0.6264, 0.7312]], "relaxed_in": "r²SCAN", "starting_structure": "a measured one from the Crystallography Open Database"}, "ground_state": {"method": "r²SCAN", "program": "our DFT code", "energy_above_hull_meV_per_atom": 0, "magnetic_order": "none"}, "notes_on_the_results": {"notes": ["Charges from +1 to −3 were calculated, in a supercell of 128 atoms whose images lie 9.4 Å apart. There, at one mean-value k-point, away from Γ, VASP relaxed 19 defect structures with PBEsol, and then, with r²SCAN, the best at each charge that the defect held. A relaxation stops, often at its first step in the second functional, once it is predicted to gain under 4 meV more in the first or 8 meV in the second, and that gain is counted. One that runs out of steps may have up to 50 meV left. The size correction (after Kumagai and Oba) uses a static permittivity of 6.2 to 10.6 by axis. Of three sites it is on the one that is lowest at a charge of +1, by 0.55 and 0.96 eV in PBEsol. Its other charges were started only there, and on another site its levels may differ. Of the nine sites that O has, only three were calculated.", "VASP then ran HSE06 on five of the defect's structures and on the perfect cell, with the atoms held. Those are the states that were stable in r²SCAN or might become so, and the hybrid hasn't tested any other charge. The valence-band top is the perfect cell's highest level, moved by r²SCAN's step from its k-point to the true top, and the gap of 5.9 eV is HSE06's by our DFT code. These values leave out spin–orbit coupling, which narrows the ground state's gap by 0.43 eV.", "As the Fermi level rises through the gap, the defect's charge seems to go from +1 to 0, then −1, then −2, then −3. (+1/0) lies 4.46 eV above the valence-band top and 1.49 eV below the conduction-band bottom. (0/−1) lies 4.87 eV above the valence-band top and 1.07 eV below the conduction-band bottom. (−1/−2) isn't settled, and came out 5.55 eV above the valence-band top and 0.40 eV below the conduction-band bottom. (−2/−3) isn't settled, and came out 5.79 eV above the valence-band top and 0.16 eV below the conduction-band bottom.", "Counting from the valence-band top, the study from r²SCAN's energies, in the same gap, has (+1/0) at 4.42 eV; (0/−1) at 4.75 eV; (−1/−2) at 5.47 eV; (−2/−3) at 5.92 eV. Not all of that study's levels are settled.", "At a charge of +1, it has 1 B at 1.38 Å, where O had 1 B at 1.33 Å. At a charge of 0, with one unpaired electron and 75% of the atoms' spin on one Pb, it has 1 B at 1.35 Å, where O had 1 B at 1.33 Å, and lies 0.3 Å off the site. At a charge of −1, it has 1 B at 1.56 Å, where O had 1 B at 1.33 Å, and lies 0.5 Å off the site. At a charge of −2, with one unpaired electron and 70% of the atoms' spin on one Pb, it has 1 B at 1.51 Å and 1 Na at 2.33 Å, where O had 1 B at 1.33 Å, and lies 0.6 Å off the site, and 2 B atoms have moved 0.6 to 0.7 Å off their sites. At a charge of −3, it has 1 B at 1.51 Å and 1 Na at 2.14 Å, where O had 1 B at 1.33 Å (of which 1 B is now 2.83 Å away), and lies 1.9 Å off the site, and one Pb atom has moved 1.0 Å towards the defect's site.", "That near the conduction-band bottom, and at so high a charge, (−2/−3) may not lie in the gap at all, given the error of the correction for the cell's size.", "The remaining notes are on the crystal's structure and ground state.", "The ground state's band edges weren't searched for again with spin–orbit coupling, so its gap with that may be too wide."], "on_the_method": {"known_error": "Twenty donors' levels were 0.13 eV from measured ones on average, but the eight deeper than 0.1 eV were 0.3 off and the worst 1.2."}}, "run_times": {"this_property": ["Our DFT code, r²SCAN single point (64 atoms, 20 k-points): 11 s on 16 vCPUs (AMD EPYC).", "Our DFT code, HSE06 single point with band energies (64 atoms, 8 k-points, bands at 1 k-point): 4.0 min on 32 vCPUs (AMD EPYC).", "Our DFT code, r²SCAN single point with band energies (64 atoms, 45 k-points, bands at 4 k-points): 17 s on 16 vCPUs (AMD EPYC).", "Our DFT code, r²SCAN DFPT Γ-point phonons, permittivity and Born charges with their ground state (64 atoms, 20 k-points, further k-points of its own for the field's response): 5.8 min on 16 vCPUs (AMD EPYC).", "pydefect, finite-size charge corrections, 24 runs: 2 to 4 s each on 4 vCPUs, summing to 72 s.", "Its runs, timed or not, include those on the perfect crystal, and the semilocal search for the defect's structures."]}}